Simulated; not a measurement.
{"formula": "Au2SiSb", "space_group": "R-3m", "property": "electric field gradients and quadrupole couplings", "method": {"name": "r²SCAN", "program": "dft", "known_error": "These runs use's own PAW data, which differ from the ground state's."}, "notes": ["The gradients are for atoms at rest. Vzz is the tensor's principal value of largest size. A coupling is the size of eQVzz/h, for the isotope's tabulated quadrupole moment Q (Stone, IAEA, INDC(NDS)-0833, 2021).", "Spin–orbit coupling is left out, which can move the gradients at and beside Au and Sb. In our tests it moved some heavy elements' by next to nothing, and Bi's in Bi₂Se₃ by over half."], "caution": "Some of these results are doubtful; see the notes after them.", "values": {"sites": {"Au": {"Vzz_1e21_V_per_m2": 0.52, "asymmetry": 0.0, "Vzz_axis": "along c", "isotope": "197Au", "quadrupole_coupling_size_MHz": 6.83, "highest_NQR_line_MHz": 3.41}, "Si": {"Vzz_1e21_V_per_m2": 2.09, "asymmetry": 0.0}, "Sb": {"Vzz_1e21_V_per_m2": -3.49, "asymmetry": 0.0, "isotope": "121Sb", "quadrupole_coupling_size_MHz": 45.9, "highest_NQR_line_MHz": 13.8}}}, "structure": {"cell": {"a": 3.888, "c": 18.476}, "sites": [["Au", "6c", 0, 0, 0.2646], ["Si", "3a", 0, 0, 0], ["Sb", "3b", 0, 0, 0.5]], "relaxed_in": "r²SCAN", "starting_structure": "a calculated one from the Alexandria database"}, "ground_state": {"method": "r²SCAN", "program": "dft", "energy_above_hull_meV_per_atom": 119, "magnetic_order": "none"}, "notes_on_the_results": {"notes": ["At Au, a coarser mesh of k-points changes the gradient by 10%.", "By Löwdin's projections in the DFT code, Au's d orbitals hold 9.55 electrons, and dxy + dx²−y² − (dxz + dyz)/2 − dz² is −0.02, with z along the axis of Vzz. These counts move charge from anions to cations, so they compare only between sites with like neighbours, and to about 0.03 electron. A positive imbalance makes Vzz more positive, but uneven p orbitals, which aren't counted, often outweigh it.", "The gradient at Au is less sure than the known error says. Those of linear gold(I) were 11 to 38% too small, and those of square-planar gold(III) up to 1.9 mm/s off, most of all where the measured one is near zero.", "At Si and Sb, a coarser mesh of k-points may change the gradient by up to a quarter, or by 0.04 × 10²¹ V/m² where it is small."]}, "run_times": {"this_property": ["r²SCAN single point with electric field gradients (4 atoms, 13,500 k-points): 2.9 min on 4 vCPUs (Intel Xeon).", "r²SCAN single point with electric field gradients on a coarser k-mesh as a check (4 atoms, 5,324 k-points): 43 s on 4 vCPUs (Intel Xeon).", "r²SCAN single point (4 atoms, 2,916 k-points): 28 s on 4 vCPUs (Intel Xeon).", "Together these used 16 vCPU-minutes."]}}